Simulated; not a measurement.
{"formula": "ThFeH6", "space_group": "R-3m", "property": "effective masses", "method": {"name": "r²SCAN without spin–orbit coupling or phonons, as the bare bands' conductivity masses, averaged over each edge's carriers at 300 K", "program": "The DFT code and BoltzTraP2 26.3.1"}, "notes": ["A carrier's mass is the harmonic mean over directions.", "The distance to the next band is the least at one k-point, among the states within 0.1 eV of the edge.", "In reality an actinide's 5f bands are much changed by spin–orbit coupling and by correlation, which are left out, so the figures for any edge that is made of them are only a rough guide.", "Coordinates of k are in the reciprocal axes of the conventional cell.", "The remaining notes are on the crystal's structure and ground state.", "The gap in r²SCAN is typically 20 to 30% too narrow, by our tests."], "caution": "Some of these results are doubtful; see the notes after them.", "structure": {"cell": {"a": 4.402, "c": 11.077}, "sites": [["Th", "3a", 0, 0, 0], ["Fe", "3b", 0, 0, 0.5], ["H", "18h", 0.1618, 0.8382, 0.2417]], "relaxed_in": "r²SCAN", "starting_structure": "a calculated one from the Alexandria database"}, "values": {"electron_mass_mₑ": 1.1, "electron_masses_by_direction_mₑ": {"in the ab plane": 1.1, "along c": 1.2}, "electron_density_of_states_mass_mₑ": 3.9, "effective_density_of_conduction_states_at_300_K_per_cm3": 1.9e+20, "conduction_bottom_at": "near k = (0, 0.27, 0.16)", "distance_to_the_next_conduction_band_eV": 0.9, "hole_mass_mₑ": 5.1, "hole_masses_by_direction_mₑ": {"in the ab plane": 4.8, "along c": 5.7}, "hole_density_of_states_mass_mₑ": 18, "effective_density_of_valence_states_at_300_K_per_cm3": 1.9e+21, "valence_top_at": "near k = (0.34, 0, 1.42)", "distance_to_the_next_valence_band_eV": 0.14}, "ground_state": {"method": "r²SCAN", "program": "dft", "energy_above_hull_meV_per_atom": 0, "magnetic_order": "none"}, "notes_on_the_results": {"notes": ["The gap of these bands, 1.85 eV, is well under HSE06's with spin–orbit coupling, 3.39, but HSE06 can overstate the gaps of such compounds, so either may be the nearer."], "on_the_method": {"known_error": "We have no test on bands as narrow as its holes', whose masses depend strongly on the functional, and whose real carriers often hop as small polarons."}}, "run_times": {"this_property": ["r²SCAN single point with band energies, 6 runs (8 atoms, 5×5×5 k-mesh): from 6 s (bands at 2 k-points) to 11 s (bands at 320 k-points) on 4 vCPUs (Intel Xeon), summing to 54 s.", "BoltzTraP2, band interpolation and Boltzmann transport (8 atoms, 4 bands, 598 irreducible k-points): 13 s on 4 vCPUs (AMD EPYC).", "Together these used 4.5 vCPU-minutes."]}}